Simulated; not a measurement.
{"formula": "CoAl3", "space_group": "P6_3/mmc", "property": "orbital make-up of the electronic states", "method": {"name": "r²SCAN, with Löwdin's projections of the states", "program": "our DFT code", "known_error": "In our tests on 61 crystals, our DFT code and VASP agreed within 0.05 eV on a centre and 1 point on a share nine times in ten, but another choice of orbitals often changes a share by 10 to 60% of itself, and typically moves a centre by 0.1 eV, or by 0.3 for an early metal's d and 0.7 for a metal's p."}, "notes": ["Our DFT code projects the states on free atoms' orbitals, made orthogonal by Löwdin's method, and our own script averages over energy, so counts and shares are approximate.", "A shell's centre is the mean energy of the middle 80% of its filled states, over all its element's atoms, and its marks are the means around their 10% and 90% points. Its count includes its share of the bonds, so a formally empty shell has one too.", "Energies are from the Fermi level, and states are counted down to −12 eV, or −17 for Al 3p. A shell may have gaps between its marks, so its centre is a mean and needn't be a level. Weight in a distant band can pull a mark far out, and the centre too.", "Densities of states are of both spins, and are converged to about 5%, except beside narrow peaks and in dips. Those at the Fermi level are averaged over about 0.1 eV, so beside a steep edge they take in its tail.", "The rest of the states lies in shells that aren't named, such as most elements' outer s, or in no orbital, as between the atoms. Most metals' empty p shells aren't projected on, so their neighbours' counts and shares take in part of that weight."], "values": {"filled_shells": {"Co 3d": {"electrons_per_atom": 8.1, "centre_eV": -2.38, "lower_mark_eV": -4.0, "upper_mark_eV": -1.4}, "Al 3p": {"electrons_per_atom": 2.2, "centre_eV": -4.63, "lower_mark_eV": -9.0, "upper_mark_eV": -1.4}}, "states_at_the_fermi_level_per_eV_per_atom": 0.17, "mean_states_per_eV_per_atom_in_ranges_from_the_fermi_level": {"−1.5 to 0 eV": 0.31, "−0.3 to 0 eV": 0.17, "0 to 0.3 eV": 0.19, "0 to 1.5 eV": 0.39}, "shares_at_the_fermi_level_percent": {"Al 3p": 44, "Co 3d": 42, "the rest": 14}, "states_at_the_fermi_level_per_eV_per_atom_of_its_element": {"Co 3d": 0.29, "Al 3p": 0.1}}, "structure": {"cell": {"a": 4.116, "c": 7.499}, "sites": [["Co", "2c", "1/3", "2/3", 0.25], ["Al", "2b", 0, 0, 0.25], ["Al", "4f", "1/3", "2/3", 0.5772]], "relaxed_in": "r²SCAN", "starting_structure": "a calculated one from the Alexandria database"}, "ground_state": {"method": "r²SCAN", "program": "our DFT code", "energy_above_hull_meV_per_atom": 0, "magnetic_order": "none"}, "notes_on_the_results": {"notes": ["Within 1.5 eV of the Fermi level the density of states, per eV and atom and averaged over about 0.1 eV, is highest (0.93) at the lower end of that range. Within 1.5 eV of the Fermi level it is lowest (0.14) at −0.50 eV."]}, "run_times": {"this_property": ["Our DFT code, r²SCAN single point with density of states (8 atoms, 500 k-points, 2,916-point k-mesh for the density of states): 13 s on 4 vCPUs (AMD EPYC)."]}}